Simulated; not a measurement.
{"formula": "SrCaMgIn", "space_group": "F-43m", "property": "orbital make-up of the electronic states", "method": {"name": "r²SCAN, with Löwdin's projections of the states", "program": "our DFT code", "known_error": "In our tests on 61 crystals, our DFT code and VASP agreed within 0.05 eV on a centre and 1 point on a share nine times in ten, but another choice of orbitals often changes a share by 10 to 60% of itself, and typically moves a centre by 0.1 eV, or by 0.3 for an early metal's d and 0.7 for a metal's p."}, "notes": ["Our DFT code projects the states on free atoms' orbitals, made orthogonal by Löwdin's method, and our own script averages over energy, so counts and shares are approximate.", "A shell's centre is the mean energy of the middle 80% of its filled states, over all its element's atoms, and its marks are the means around their 10% and 90% points. Its count includes its share of the bonds, so a formally empty shell has one too.", "Energies are from the Fermi level, and states are counted down to −17 eV. A shell may have gaps between its marks, so its centre is a mean and needn't be a level. Weight in a distant band can pull a mark far out, and the centre too.", "Densities of states are of both spins, and are converged to about 5%, except beside narrow peaks and in dips. Those at the Fermi level are averaged over about 0.1 eV, so beside a steep edge they take in its tail.", "The rest of the states lies in shells that aren't named, such as most elements' outer s, or in no orbital, as between the atoms. Most metals' empty p shells aren't projected on, so their neighbours' counts and shares take in part of that weight.", "The empty d shells of Sr and Ca are projected on for the shares, and not for the counts.", "The d shells of Sr and Ca are wide enough to take in part of the neighbours' states, so their weight at the Fermi level can be too high.", "These states are calculated without spin–orbit coupling, which would split In 5p."], "structure": {"cell": {"a": 7.976}, "sites": [["Sr", "4a", 0, 0, 0], ["Ca", "4b", 0.5, 0.5, 0.5], ["Mg", "4c", 0.25, 0.25, 0.25], ["In", "4d", 0.75, 0.75, 0.75]], "relaxed_in": "r²SCAN", "starting_structure": "a calculated one from the Alexandria database"}, "values": {"filled_shells": {"In 5s": {"electrons_per_atom": 1.6, "centre_eV": -5.15, "lower_mark_eV": -5.8, "upper_mark_eV": -2.9}, "In 5p": {"electrons_per_atom": 3.6, "centre_eV": -1.15, "lower_mark_eV": -2.9, "upper_mark_eV": -0.3}}, "states_at_the_fermi_level_per_eV_per_atom": 0.54, "mean_states_per_eV_per_atom_in_ranges_from_the_fermi_level": {"−1.5 to 0 eV": 0.68, "−0.3 to 0 eV": 0.45, "0 to 0.3 eV": 0.54, "0 to 1.5 eV": 0.53}, "shares_at_the_fermi_level_percent": {"In 5p": 33, "Sr 4d": 26, "Ca 3d": 21, "In 5s": 1, "the rest": 19}, "states_at_the_fermi_level_per_eV_per_atom_of_its_element": {"Sr 4d": 0.55, "Ca 3d": 0.46, "In 5s": 0.019, "In 5p": 0.72}}, "ground_state": {"method": "r²SCAN", "program": "our DFT code", "energy_above_hull_meV_per_atom": 30, "magnetic_order": "none"}, "notes_on_the_results": {"notes": ["Within 1.5 eV of the Fermi level the density of states, per eV and atom and averaged over about 0.1 eV, is highest (1.13) at −0.85 eV. It stays above half of that from −1.13 to −0.28 eV. Within 1.5 eV of the Fermi level it is lowest (0.21) at +0.45 eV."]}, "run_times": {"this_property": ["Our DFT code, r²SCAN single point with density of states, 2 runs (4 atoms, 8×8×8 k-mesh, 14×14×14 k-mesh for the density of states): 16 to 19 s each on 4 vCPUs (AMD EPYC).", "Of these, the runs added for the analysis of the shells (methods run: r²SCAN) used 64 vCPU-seconds.", "Of these, the runs added for the analysis of the Fermi level (methods run: r²SCAN) used 76 vCPU-seconds.", "A calculation may also rest on runs that weren't added for it."]}}